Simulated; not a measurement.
{"formula": "YFe6Ga6", "space_group": "Immm", "property": "magnetic moments under pressure", "method": {"name": "r²SCAN, from cells of slightly less and more volume with the shape and atoms relaxed, at 0 K", "program": "dft", "known_error": "In our tests of r²SCAN on three strongly magnetic metals, the net moment's fall with pressure was within 12% of the measured one in two of them, but three times too small in YFe₂, and in 29 crystals whose d ln m/d ln V was 1 or more, another meta-GGA found no magnetic order in half, and typically differed by a factor of two in the rest."}, "notes": ["The remaining notes are on the crystal's structure and ground state.", "r²SCAN can give a metal moments that are too large, or that the real one lacks, and can choose the wrong order."], "values": {"log_moment_slope_with_log_volume": 1.19, "hydrostatic_bulk_modulus_GPa": 121}, "structure": {"cell": {"a": 5.009, "b": 8.553, "c": 8.627}, "sites": [["Y", "2a", 0, 0, 0], ["Fe", "4h", 0, 0.2579, 0.5], ["Fe", "8k", 0.25, 0.25, 0.25], ["Ga", "4g", 0, 0.3338, 0], ["Ga", "4i", 0, 0, 0.3459], ["Ga", "4j", 0.5, 0, 0.1884]], "relaxed_in": "r²SCAN", "starting_structure": "a calculated one from the Materials Project"}, "ground_state": {"method": "r²SCAN", "program": "dft", "energy_above_hull_meV_per_atom": 0, "magnetic_order": "ferromagnetic"}, "notes_on_the_results": {"notes": ["With 2% less and more volume (steps of 0.02 in ln V), and the shape and atoms relaxed, in the same magnetic order, the pressure changes by +2.61 and −2.22 GPa, which is a bulk modulus of 121 GPa. Each 1% of volume changes a by 0.32%, b by 0.34% and c by 0.34%.", "The integral of the spin density's size, which is 1.29 μB per atom, changes by −2.17% when squeezed and by +2.60% when stretched, so d ln m/d ln V is 1.19. The net moment changes by −0.167 and +0.259 μB per formula unit."]}, "run_times": {"this_property": ["r²SCAN relaxation in a fixed cell, 6 runs (13 atoms, 500 k-points, spin-polarised): from 32 s (2 steps) to 58 s (4 steps) on 16 vCPUs (AMD EPYC), summing to 4.1 min."]}}